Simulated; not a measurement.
{"formula": "CuPt2S4", "space_group": "P2/m", "property": "refractive index and optical absorption", "method": {"name": "r²SCAN by independent particles, moved to HSE06's gap, without excitons, local fields, phonons or spin–orbit coupling", "program": "dft", "known_error": "In our tests on 54 crystals with direct gaps over 1.2 eV, it missed the refractive index measured below the gap by 3% on average, while Abbe numbers were about a quarter too high, and absorption near the edge was often only half the measured."}, "notes": ["If p, d or f levels of Pt form a band edge, spin–orbit coupling mixes them, which can brighten a weak or forbidden transition, though not one that parity forbids, and can shrink the spread between polarisations.", "The onsets share the error of HSE06's gap. In our tests on nine compounds of Pd, Pt or Ir without moments, none an oxide, fluoride or chloride, HSE06 missed the measured gap by 0.3 eV on average, either way.", "Coordinates of k are in the reciprocal axes of the conventional cell.", "The remaining notes are on the crystal's structure and ground state.", "r²SCAN puts Cu's and Ag's filled d levels too high, so such a compound's gap is typically 0.6 to 1.1 eV too narrow, and can close."], "structure": {"cell": {"a": 6.231, "b": 6.931, "c": 6.417, "beta": 115.22}, "sites": [["Cu", "2m", 0.1607, 0, 0.3573], ["Pt", "1b", 0, 0.5, 0], ["Pt", "1h", 0.5, 0.5, 0.5], ["Pt", "2j", 0.5, 0.2484, 0], ["S", "2m", 0.247, 0, 0.755], ["S", "2n", 0.2367, 0.5, 0.783], ["S", "4o", 0.2833, 0.2676, 0.2308]], "relaxed_in": "r²SCAN", "starting_structure": "a calculated one from the Materials Project"}, "values": {"refractive_index_at_long_wavelengths": 3.84, "electronic_permittivity": 14.8, "refractive_index_at_589_nm": 4.84, "refractive_index_at_589_nm_by_polarisation": {"at 45° from c": 4.38, "at 20° from a": 5.48, "along b": 4.75}, "birefringence_at_long_wavelengths": 0.755, "birefringence_at_589_nm": 1.103, "abbe_number": null, "onset_of_direct_absorption_at_1_per_μm_eV": 1.41, "onset_above_band_gap_eV": 0.51, "onset_of_direct_absorption_at_10_per_μm_eV": 1.67, "direct_absorption_at_589_nm_per_μm": 37, "efficiency_of_an_ideal_solar_cell_0.5_μm_thick_by_direct_absorption_percent": 17.8}, "ground_state": {"method": "r²SCAN", "program": "dft", "energy_above_hull_meV_per_atom": 0, "magnetic_order": "none"}, "notes_on_the_results": {"notes": ["Every transition is moved up by 0.64 eV, which makes the least direct gap 1.36 eV, as in HSE06. The band gap in HSE06 is 0.90 eV, and without phonons nothing is absorbed between the two.", "The transition across r²SCAN's least direct gap, at a point near k = (0, 0.22, 0), is weak: its Kane energy 2|p|²/m is 0.16 eV, as a mean over polarisations. No transition at that point up to 3.0 eV higher has a mean Kane energy of 1 eV.", "Some polarisation reaches 1 per μm at 1.37 eV, and at 1.65 eV all of them do, a spread of 0.28 eV. The first polarisation lies at 27° from c and the last along b, 90° apart.", "Up to 8 eV, the mean ε₂, smoothed, has a peak of 19 at 2.9 eV.", "Light of 589 nm lies above the direct gap, so the index there is the real part of a complex one, which we haven't tested and which can change fast with the wavelength. The mean index doesn't rise from 656 nm to 486, where it is 4.99 and 4.02, so it has no Abbe number.", "Sunlight (AM1.5G) offers 52.1 mA/cm² above the band gap of 0.90 eV, of which a film 500 nm thick on a mirror, with no reflection at its front, absorbs 32.0 by direct transitions. With only the radiative loss of a perfect absorber with that gap, a film's efficiency would be 17.8%. With so indirect a gap a real film also absorbs with a phonon's help, as silicon does, and could be far more efficient.", "Spin–orbit coupling, which is left out, widens the band gap by 0.08 eV, but hardly changes the least direct one."]}, "run_times": {"this_property": ["HSE06 single point with band energies (14 atoms, 72 k-points, bands at 6 k-points): 3.1 min on 16 vCPUs (AMD EPYC).", "HSE06 single point (14 atoms, 72 k-points): 1.9 min on 16 vCPUs (AMD EPYC).", "r²SCAN single point with independent-particle optics, 2 runs (14 atoms, 144 k-points): 43 s (1 k-point for the optics, 40 empty bands) and 21 min (71 empty bands) on 4 vCPUs (AMD EPYC).", "Together these used 2.8 vCPU-hours."]}}